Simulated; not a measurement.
{"formula": "Ag2SiF6", "space_group": "C2/m", "property": "orbital make-up of the electronic states", "method": {"name": "r²SCAN, with Löwdin's projections of the states", "program": "our DFT code", "known_error": "In our tests on 61 crystals, our DFT code and VASP agreed within 0.05 eV on a centre and 1 point on a share nine times in ten, but another choice of orbitals often changes a share by 10 to 60% of itself, and typically moves a centre by 0.1 eV, or by 0.3 for an early metal's d and 0.7 for a metal's p."}, "notes": ["Our DFT code projects the states on free atoms' orbitals, made orthogonal by Löwdin's method, and our own script averages over energy, so counts and shares are approximate.", "A shell's centre is the mean energy of the middle 80% of its filled states, over all its element's atoms, and its marks are the means around their 10% and 90% points. Its count includes its share of the bonds, so a formally empty shell has one too.", "What a shell has below the lowest energy that is counted, as in the 2s bands of N, O and F, is left out, so its count can be short.", "Energies are from the valence-band top, and states are counted down to −12 eV. A shell may have gaps between its marks, so its centre is a mean and needn't be a level. Weight in a distant band can pull a mark far out, and the centre too.", "The shares of the highest filled and the lowest empty state are means over any states that are degenerate with them. Those within 0.3 eV can differ, since a flatter band nearby can outweigh that state.", "The remaining notes are on the crystal's structure and ground state.", "r²SCAN puts Cu's and Ag's filled d levels too high, so such a compound's gap is typically 1 to 2 eV too narrow, and can close."], "caution": "Some of these results are doubtful; see the notes after them.", "values": {"filled_shells": {"Ag 4d": {"electrons_per_atom": 10.0, "centre_eV": -0.41, "lower_mark_eV": -1.7, "upper_mark_eV": -0.1}, "Si 3p": {"electrons_per_atom": 0.6, "centre_eV": -6.11, "lower_mark_eV": -6.3, "upper_mark_eV": -5.2}, "F 2p": {"electrons_per_atom": 5.6, "centre_eV": -4.12, "lower_mark_eV": -6.4, "upper_mark_eV": -2.3}}, "shares_within_0.3_eV_of_the_valence_band_top_percent": {"Ag 4d": 88, "F 2p": 11}, "shares_within_0.3_eV_of_the_conduction_band_bottom_percent": {"F 2p": 3, "Ag 4d": 1, "the rest": 95}, "shares_of_the_highest_filled_state_percent": {"Ag 4d": 85, "F 2p": 15}, "shares_of_the_lowest_empty_state_percent": {"Ag 4d": 1, "F 2p": 1, "the rest": 97}}, "structure": {"cell": {"a": 9.436, "b": 5.349, "c": 5.893, "beta": 128.36}, "sites": [["Ag", "4i", 0.2221, 0, 0.7163], ["Si", "2a", 0, 0, 0], ["F", "4i", 0.219, 0, 0.3041], ["F", "8j", 0.048, 0.2238, 0.853]], "relaxed_in": "r²SCAN", "starting_structure": "a calculated one from the Open Quantum Materials Database"}, "ground_state": {"method": "r²SCAN", "program": "our DFT code", "energy_above_hull_meV_per_atom": 0, "magnetic_order": "none"}, "notes_on_the_results": {"notes": ["The rest of the states lies in shells that aren't named, such as most elements' outer s, or in no orbital, as between the atoms. At the conduction-band bottom it is so large that the named shells are a poor description. Most metals' empty p shells aren't projected on, so their neighbours' counts and shares take in part of that weight.", "The remaining notes are on the crystal's structure and ground state.", "The crystal's relaxation began in space group P2_1/c with 18 atoms in the primitive cell, and ended within 0.03 Å of the higher symmetry of space group C2/m."]}, "run_times": {"this_property": ["Our DFT code, r²SCAN single point with density of states (9 atoms, 6×6×6 k-mesh, 13×13×13 k-mesh for the density of states): 18 s on 16 vCPUs (AMD EPYC)."]}}